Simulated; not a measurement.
{"material": "amorphous MgO on GaSb", "family": "amorphous insulators on silicon, germanium and other cubic channels", "design": {"channel": "GaSb", "host": "Mg", "guest": null, "share": 0.3, "nitrogen": 0}, "what": "one periodic stack of amorphous MgO and GaSb(001), with two interfaces", "formula": "Ga48Mg99O111Sb40", "method": "A stack is periodic, with two abrupt interfaces on GaSb(001), and has no native oxide, interlayer, hydrogen or fixed charge. Both of the channel's faces end in Ga. The insulator has just enough extra anions to take the electrons of the faces' cut bonds. The insulator was melted and quenched between the faces by the learned potential PET-MAD, with every mass set to 25 u, under restraints that keep the channel whole, its back bonds free of anions, the anions apart and the film unpolarised. Then r²SCAN relaxed it for up to about eight steps at one k-point, with the channel's inner planes held, and lined up the two sides by the potentials at their atoms. The insulator's edges are medians over 6 cells of the glass alone, which PET-MAD quenched and r²SCAN relaxed. They are from PBE0 with 1/ε∞ of exact exchange, in one snapshot of PET-MAD's zero-point and 300 K vibrations. The channel's edges are HSE06's at r²SCAN's lattice, with the valence edge raised as spin–orbit coupling raises r²SCAN's. The code is our DFT code, but for the channel's lattice and spin–orbit shift and the glass's ε∞, which are VASP's.", "check_against_measurements": {"summary": "This method failed its check, against internal photoemission from one group on 12 channels and photoemission from seven groups on silicon. Between channels, a change in the insulator's conduction edge over the channel's valence edge was 0.68 eV off (root mean square), where 0.5 was allowed and predicting no change gives 0.70. A change of insulator was 0.69 eV off for electrons, against 0.64, and 0.87 for holes, against 0.92. Without silica, both were about twice as far off as predicting no change. Against internal photoemission, the conduction edges of insulators other than silica lay 0.5 eV too low on silicon, on average, and 0.5 eV too high on germanium. Barriers for holes were 0.7 eV too high on average, and Al₂O₃'s and HfO₂'s on silicon 0.9 to 2.3 eV too high. Nine of the alloy channels weren't compared, SiGe among them. The channel's gap, which the barrier for electrons subtracts, is unchecked, as are the density, the permittivity and the bonds.", "properties": {}}, "caveats": ["The potential feels no long-range field, and it sets where the ions near the interface end up, and so the interface's dipole. Melting eight pairs again in r²SCAN moved their mean barriers by up to 0.7 eV, and the standard errors leave that out.", "A stack has a gap if r²SCAN gives it over 0.3 eV at its one k-point. The others are averaged in, and the mean is unsound if they are the majority.", "By our own rule, a cell is partly crystallised if its cations' strongest Bragg peak is over half a perfect crystal's. Glassy ones have 0.15 to 0.4 of it, and some lie between.", "The hybrid's gaps of these glasses can miss those of real films by about 2 eV either way. Silica's is 9.9 eV against a measured 8.9 (Afanas'ev and Stesmans, 2000)."], "this_stack": {"electron_barrier_ev": 1.929, "hole_barrier_ev": 3.215, "r2scan_gap_at_one_k_point_ev": 0.907}, "mean_of_all_stacks": {"electron_barrier_ev": 1.693, "hole_barrier_ev": 3.451, "percent_with_a_gap": 100.0}, "partly_crystallised": false, "strongest_bragg_peak_of_the_cations": 0.325, "mean_atom_of_the_channel_faces": {"bonds_to_insulator_anions": 2.0, "bonds_to_insulator_cations": 0.5, "bonds_along_the_face": 0.0, "share_with_under_four_bonds": 0.0}, "largest_force_left_ev_angstrom": 0.058, "quench_ps": 14.1, "structure_from_learned_potential": {"lattice_angstrom": [[12.272, 0.0, 0.0], [0.0, 12.272, 0.0], [0.0, 0.0, 35.125]], "sites_fractional": [["Ga", 0.0266, 0.9761, 0.4393], ["Ga", 0.2267, 0.1737, 0.4486], ["Ga", 0.0467, 0.5206, 0.4319], ["Ga", 0.2608, 0.7307, 0.4355], ["Ga", 0.5461, 0.0309, 0.4359], ["Ga", 0.7207, 0.2445, 0.4358], ["Ga", 0.5152, 0.5342, 0.4431], ["Ga", 0.7339, 0.7357, 0.4347], ["Sb", 0.1373, 0.3514, 0.3995], ["Sb", 0.3775, 0.1156, 0.3962], ["Sb", 0.1424, 0.8683, 0.3899], ["Sb", 0.381, 0.6147, 0.391], ["Sb", 0.6183, 0.387, 0.3944], ["Sb", 0.8785, 0.1183, 0.4005], ["Sb", 0.6338, 0.8797, 0.3904], ["Sb", 0.8797, 0.6221, 0.3929], ["Ga", 0.9979, 0.2473, 0.3528], ["Ga", 0.2553, 0.0025, 0.348], ["Ga", 0.0004, 0.7517, 0.3492], ["Ga", 0.2461, 0.4891, 0.3507], ["Ga", 0.4962, 0.2531, 0.3513], ["Ga", 0.7597, 0.0065, 0.3493], ["Ga", 0.5012, 0.7511, 0.3492], ["Ga", 0.7509, 0.5004, 0.3493], ["Sb", 0.125, 0.125, 0.3057], ["Sb", 0.375, 0.375, 0.3057], ["Sb", 0.125, 0.625, 0.3057], ["Sb", 0.375, 0.875, 0.3057], ["Sb", 0.625, 0.125, 0.3057], ["Sb", 0.875, 0.375, 0.3057], ["Sb", 0.625, 0.625, 0.3057], ["Sb", 0.875, 0.875, 0.3057], ["Ga", 0.0, 0.0, 0.262], ["Ga", 0.25, 0.25, 0.262], ["Ga", 0.0, 0.5, 0.262], ["Ga", 0.25, 0.75, 0.262], ["Ga", 0.5, 0.0, 0.262], ["Ga", 0.75, 0.25, 0.262], ["Ga", 0.5, 0.5, 0.262], ["Ga", 0.75, 0.75, 0.262], ["Sb", 0.125, 0.375, 0.2184], ["Sb", 0.375, 0.125, 0.2184], ["Sb", 0.125, 0.875, 0.2184], ["Sb", 0.375, 0.625, 0.2184], ["Sb", 0.625, 0.375, 0.2184], ["Sb", 0.875, 0.125, 0.2184], ["Sb", 0.625, 0.875, 0.2184], ["Sb", 0.875, 0.625, 0.2184], ["Ga", 0.0, 0.25, 0.1747], ["Ga", 0.25, 0.0, 0.1747], ["Ga", 0.0, 0.75, 0.1747], ["Ga", 0.25, 0.5, 0.1747], ["Ga", 0.5, 0.25, 0.1747], ["Ga", 0.75, 0.0, 0.1747], ["Ga", 0.5, 0.75, 0.1747], ["Ga", 0.75, 0.5, 0.1747], ["Sb", 0.125, 0.125, 0.131], ["Sb", 0.375, 0.375, 0.131], ["Sb", 0.125, 0.625, 0.131], ["Sb", 0.375, 0.875, 0.131], ["Sb", 0.625, 0.125, 0.131], ["Sb", 0.875, 0.375, 0.131], ["Sb", 0.625, 0.625, 0.131], ["Sb", 0.875, 0.875, 0.131], ["Ga", 0.9968, 0.0014, 0.0892], ["Ga", 0.2448, 0.2587, 0.0861], ["Ga", 0.0022, 0.5016, 0.0846], ["Ga", 0.2479, 0.7529, 0.0854], ["Ga", 0.5011, 0.001, 0.0864], ["Ga", 0.7495, 0.2497, 0.0863], ["Ga", 0.4977, 0.504, 0.088], ["Ga", 0.7542, 0.7489, 0.0853], ["Sb", 0.1286, 0.3835, 0.0378], ["Sb", 0.3881, 0.1476, 0.0444], ["Sb", 0.1221, 0.8913, 0.0434], ["Sb", 0.383, 0.6318, 0.0421], ["Sb", 0.6253, 0.3833, 0.0444], ["Sb", 0.8792, 0.1224, 0.043], ["Sb", 0.6267, 0.8758, 0.042], ["Sb", 0.8915, 0.6392, 0.0387], ["Ga", 0.0176, 0.2288, 0.9977], ["Ga", 0.2392, 0.0471, 0.007], ["Ga", 0.9829, 0.8068, 0.9912], ["Ga", 0.2817, 0.4997, 0.9947], ["Ga", 0.4798, 0.2968, 0.9966], ["Ga", 0.7706, 0.981, 0.9989], ["Ga", 0.5337, 0.727, 0.9968], ["Ga", 0.7402, 0.5233, 0.0037], ["O", 0.3427, 0.7808, 0.4755], ["Mg", 0.1596, 0.9171, 0.7507], ["Mg", 0.2529, 0.568, 0.8361], ["Mg", 0.7901, 0.3713, 0.6634], ["Mg", 0.0054, 0.1925, 0.7061], ["Mg", 0.7688, 0.9534, 0.8441], ["Mg", 0.9017, 0.1041, 0.6374], ["O", 0.6928, 0.7122, 0.9062], ["Mg", 0.9135, 0.2951, 0.5764], ["Mg", 0.0276, 0.9756, 0.8095], ["Mg", 0.2378, 0.6948, 0.7718], ["O", 0.4226, 0.2254, 0.6951], ["Mg", 0.5055, 0.4533, 0.6133], ["Mg", 0.3631, 0.7933, 0.8505], ["Mg", 0.8378, 0.3094, 0.8629], ["Mg", 0.7086, 0.0837, 0.7893], ["Mg", 0.0287, 0.6941, 0.4773], ["Mg", 0.1423, 0.9252, 0.5065], ["Mg", 0.1859, 0.7176, 0.9332], ["O", 0.8492, 0.8654, 0.9752], ["O", 0.3409, 0.28, 0.902], ["Mg", 0.8045, 0.505, 0.5755], ["O", 0.9388, 0.3216, 0.6847], ["Mg", 0.5014, 0.7957, 0.4715], ["O", 0.1277, 0.4599, 0.8416], ["Mg", 0.2733, 0.2903, 0.6846], ["Mg", 0.346, 0.5733, 0.6834], ["Mg", 0.5205, 0.7124, 0.714], ["O", 0.5413, 0.2909, 0.6157], ["O", 0.6278, 0.2625, 0.5414], ["Mg", 0.4284, 0.896, 0.7666], ["O", 0.4406, 0.115, 0.5492], ["Mg", 0.8561, 0.4451, 0.4995], ["O", 0.026, 0.9629, 0.5441], ["Mg", 0.3669, 0.5242, 0.533], ["O", 0.7631, 0.3221, 0.4796], ["Mg", 0.578, 0.7209, 0.8118], ["Mg", 0.688, 0.5742, 0.9314], ["O", 0.2755, 0.2798, 0.7877], ["O", 0.9365, 0.7423, 0.6757], ["Mg", 0.463, 0.2133, 0.7519], ["O", 0.0594, 0.9256, 0.8607], ["O", 0.6214, 0.1477, 0.4587], ["O", 0.1871, 0.1203, 0.9004], ["O", 0.0021, 0.8859, 0.7649], ["Mg", 0.3838, 0.4532, 0.7493], ["Mg", 0.7857, 0.7348, 0.8592], ["Mg", 0.9681, 0.8965, 0.9071], ["O", 0.9782, 0.2212, 0.8532], ["O", 0.2657, 0.9241, 0.5417], ["O", 0.9311, 0.0534, 0.6901], ["Mg", 0.6614, 0.6515, 0.5068], ["Mg", 0.2046, 0.2546, 0.9324], ["Mg", 0.3795, 0.9012, 0.9344], ["O", 0.733, 0.2393, 0.8985], ["Mg", 0.0543, 0.5252, 0.5341], ["Mg", 0.5861, 0.1048, 0.9346], ["Mg", 0.4251, 0.064, 0.6949], ["O", 0.4898, 0.7914, 0.9516], ["O", 0.2936, 0.8261, 0.7461], ["O", 0.1742, 0.7867, 0.6077], ["Mg", 0.5026, 0.0159, 0.8518], ["Mg", 0.552, 0.2948, 0.6708], ["O", 0.4688, 0.0223, 0.9087], ["Mg", 0.148, 0.1833, 0.6063], ["Mg", 0.4225, 0.407, 0.9188], ["O", 0.8682, 0.0362, 0.809], ["O", 0.6161, 0.1636, 0.756], ["Mg", 0.0693, 0.9218, 0.5967], ["Mg", 0.8307, 0.0236, 0.5635], ["O", 0.9323, 0.4339, 0.5487], ["Mg", 0.7806, 0.5839, 0.7903], ["O", 0.5281, 0.9524, 0.4803], ["Mg", 0.1634, 0.1742, 0.7616], ["Mg", 0.9399, 0.8319, 0.5269], ["Mg", 0.9363, 0.4036, 0.9367], ["O", 0.8153, 0.7095, 0.7568], ["Mg", 0.6849, 0.2505, 0.5967], ["Mg", 0.327, 0.0574, 0.8033], ["O", 0.2032, 0.3146, 0.6325], ["Mg", 0.6956, 0.8836, 0.5161], ["O", 0.5358, 0.3741, 0.7513], ["Mg", 0.7544, 0.1899, 0.5145], ["Mg", 0.1912, 0.0275, 0.6731], ["O", 0.4335, 0.8387, 0.5951], ["O", 0.3164, 0.5551, 0.6278], ["O", 0.5718, 0.48, 0.9111], ["O", 0.1705, 0.1657, 0.703], ["Mg", 0.6654, 0.3518, 0.9318], ["O", 0.3899, 0.3923, 0.5666], ["O", 0.5335, 0.3542, 0.8392], ["Mg", 0.0498, 0.0932, 0.8763], ["O", 0.4026, 0.0536, 0.7516], ["O", 0.0189, 0.8577, 0.4751], ["O", 0.2699, 0.977, 0.9629], ["O", 0.8957, 0.649, 0.8282], ["Mg", 0.6352, 0.2253, 0.8491], ["Mg", 0.5797, 0.7644, 0.5828], ["Mg", 0.6239, 0.4158, 0.7979], ["O", 0.4061, 0.1414, 0.8415], ["O", 0.2679, 0.5329, 0.7796], ["O", 0.6569, 0.8496, 0.6206], ["O", 0.7525, 0.4472, 0.7548], ["Mg", 0.1571, 0.5287, 0.7298], ["O", 0.7799, 0.4611, 0.9548], ["Mg", 0.1914, 0.7266, 0.557], ["Mg", 0.3927, 0.8186, 0.5375], ["Mg", 0.4778, 0.2563, 0.5675], ["O", 0.4226, 0.7413, 0.6692], ["O", 0.0843, 0.6676, 0.7549], ["O", 0.5972, 0.6653, 0.4527], ["O", 0.2836, 0.8137, 0.8999], ["O", 0.4957, 0.4906, 0.4929], ["O", 0.1735, 0.0333, 0.7892], ["O", 0.9191, 0.4346, 0.8815], ["O", 0.6032, 0.4532, 0.6623], ["Mg", 0.5151, 0.5197, 0.858], ["O", 0.7909, 0.3664, 0.606], ["O", 0.6491, 0.0634, 0.8411], ["Mg", 0.399, 0.6794, 0.6093], ["O", 0.5679, 0.0127, 0.6728], ["O", 0.1708, 0.1866, 0.5512], ["O", 0.3488, 0.4908, 0.8736], ["Mg", 0.604, 0.5079, 0.7161], ["O", 0.895, 0.1714, 0.54], ["O", 0.7715, 0.7654, 0.4841], ["Mg", 0.2863, 0.8118, 0.69], ["Mg", 0.6679, 0.0863, 0.7102], ["O", 0.2959, 0.2162, 0.4907], ["O", 0.7049, 0.8197, 0.8206], ["Mg", 0.5586, 0.0854, 0.5148], ["Mg", 0.1672, 0.4041, 0.7906], ["O", 0.6363, 0.5668, 0.8159], ["Mg", 0.0572, 0.348, 0.8709], ["Mg", 0.8448, 0.1393, 0.932], ["O", 0.1207, 0.0659, 0.4723], ["Mg", 0.6267, 0.3969, 0.5106], ["Mg", 0.2966, 0.0912, 0.5332], ["O", 0.98, 0.5325, 0.4795], ["Mg", 0.04, 0.119, 0.5292], ["O", 0.1073, 0.3779, 0.9226], ["O", 0.829, 0.8715, 0.8857], ["O", 0.5663, 0.7746, 0.5264], ["O", 0.4577, 0.5729, 0.7239], ["Mg", 0.8117, 0.6661, 0.7048], ["O", 0.7613, 0.1083, 0.6084], ["O", 0.975, 0.0477, 0.9229], ["O", 0.5572, 0.2512, 0.9543], ["O", 0.9941, 0.1587, 0.7599], ["O", 0.3787, 0.3939, 0.9745], ["Mg", 0.5344, 0.7162, 0.9065], ["Mg", 0.2461, 0.3158, 0.5303], ["Mg", 0.9677, 0.9042, 0.6732], ["Mg", 0.3452, 0.124, 0.8932], ["O", 0.06, 0.8172, 0.9457], ["Mg", 0.6878, 0.2985, 0.7419], ["O", 0.552, 0.7955, 0.7604], ["O", 0.1707, 0.0291, 0.6179], ["O", 0.9233, 0.9355, 0.6203], ["Mg", 0.0014, 0.5621, 0.8577], ["O", 0.338, 0.6712, 0.5528], ["O", 0.2033, 0.6613, 0.6897], ["Mg", 0.9583, 0.7329, 0.7812], ["O", 0.7621, 0.2678, 0.8138], ["O", 0.8026, 0.6365, 0.61], ["Mg", 0.1716, 0.636, 0.636], ["Mg", 0.3761, 0.3007, 0.8438], ["O", 0.056, 0.4211, 0.7512], ["O", 0.747, 0.9831, 0.7444], ["O", 0.7271, 0.5171, 0.5245], ["Mg", 0.6634, 0.6003, 0.6429], ["Mg", 0.9156, 0.4312, 0.7262], ["O", 0.8101, 0.8587, 0.5554], ["O", 0.1424, 0.6379, 0.4451], ["O", 0.0517, 0.6995, 0.5322], ["O", 0.922, 0.2595, 0.9588], ["Mg", 0.1526, 0.7933, 0.8642], ["Mg", 0.8116, 0.8055, 0.6082], ["Mg", 0.1298, 0.027, 0.9416], ["Mg", 0.047, 0.3642, 0.6446], ["O", 0.0609, 0.5239, 0.628], ["Mg", 0.9056, 0.014, 0.7471], ["O", 0.3397, 0.9557, 0.6642], ["O", 0.4839, 0.6916, 0.8561], ["O", 0.2385, 0.5781, 0.9535], ["Mg", 0.4901, 0.8766, 0.6488], ["O", 0.4106, 0.9199, 0.8218], ["Mg", 0.6626, 0.0039, 0.629], ["O", 0.6998, 0.2468, 0.6887], ["O", 0.5484, 0.6122, 0.602], ["O", 0.9965, 0.2222, 0.6161], ["O", 0.7075, 0.0395, 0.5261], ["O", 0.1249, 0.8921, 0.6944], ["Mg", 0.9278, 0.5992, 0.644], ["Mg", 0.1988, 0.5031, 0.9056], ["O", 0.2012, 0.4652, 0.5421], ["Mg", 0.0715, 0.7398, 0.7069], ["O", 0.1175, 0.6429, 0.8871], ["O", 0.7207, 0.0276, 0.95], ["Mg", 0.7117, 0.8352, 0.7637], ["Mg", 0.7449, 0.852, 0.9314], ["Mg", 0.9095, 0.1918, 0.8044], ["O", 0.2778, 0.4377, 0.7062], ["O", 0.2407, 0.7265, 0.825], ["O", 0.6389, 0.6239, 0.9822], ["Mg", 0.2531, 0.4342, 0.5995], ["O", 0.1436, 0.1535, 0.9797], ["O", 0.8495, 0.521, 0.6838], ["O", 0.6583, 0.6593, 0.6943], ["Mg", 0.2912, 0.9194, 0.6064]]}, "structure_after_r2scan": {"lattice_angstrom": [[12.272, 0.0, 0.0], [0.0, 12.272, 0.0], [0.0, 0.0, 35.125]], "sites_fractional": [["Ga", 0.0152, 0.9758, 0.4379], ["Ga", 0.2172, 0.168, 0.4484], ["Ga", 0.0441, 0.5165, 0.433], ["Ga", 0.2548, 0.7264, 0.4366], ["Ga", 0.5475, 0.0221, 0.4354], ["Ga", 0.715, 0.2417, 0.4351], ["Ga", 0.5116, 0.5294, 0.4429], ["Ga", 0.7348, 0.7299, 0.4359], ["Sb", 0.1357, 0.349, 0.3999], ["Sb", 0.3742, 0.1094, 0.3977], ["Sb", 0.1403, 0.8679, 0.3913], ["Sb", 0.3786, 0.6145, 0.3914], ["Sb", 0.6155, 0.3856, 0.3941], ["Sb", 0.8745, 0.1184, 0.4006], ["Sb", 0.6374, 0.8748, 0.3901], ["Sb", 0.8805, 0.6191, 0.3929], ["Ga", 0.997, 0.2466, 0.3527], ["Ga", 0.2538, 0.0002, 0.3483], ["Ga", 0.0001, 0.7516, 0.3496], ["Ga", 0.2459, 0.4882, 0.3508], ["Ga", 0.4918, 0.25, 0.352], ["Ga", 0.7595, 0.0058, 0.3489], ["Ga", 0.4999, 0.7498, 0.3495], ["Ga", 0.7495, 0.4988, 0.3492], ["Sb", 0.125, 0.125, 0.3057], ["Sb", 0.375, 0.375, 0.3057], ["Sb", 0.125, 0.625, 0.3057], ["Sb", 0.375, 0.875, 0.3057], ["Sb", 0.625, 0.125, 0.3057], ["Sb", 0.875, 0.375, 0.3057], ["Sb", 0.625, 0.625, 0.3057], ["Sb", 0.875, 0.875, 0.3057], ["Ga", 0.0, 0.0, 0.262], ["Ga", 0.25, 0.25, 0.262], ["Ga", 0.0, 0.5, 0.262], ["Ga", 0.25, 0.75, 0.262], ["Ga", 0.5, 0.0, 0.262], ["Ga", 0.75, 0.25, 0.262], ["Ga", 0.5, 0.5, 0.262], ["Ga", 0.75, 0.75, 0.262], ["Sb", 0.125, 0.375, 0.2184], ["Sb", 0.375, 0.125, 0.2184], ["Sb", 0.125, 0.875, 0.2184], ["Sb", 0.375, 0.625, 0.2184], ["Sb", 0.625, 0.375, 0.2184], ["Sb", 0.875, 0.125, 0.2184], ["Sb", 0.625, 0.875, 0.2184], ["Sb", 0.875, 0.625, 0.2184], ["Ga", 0.0, 0.25, 0.1747], ["Ga", 0.25, 0.0, 0.1747], ["Ga", 0.0, 0.75, 0.1747], ["Ga", 0.25, 0.5, 0.1747], ["Ga", 0.5, 0.25, 0.1747], ["Ga", 0.75, 0.0, 0.1747], ["Ga", 0.5, 0.75, 0.1747], ["Ga", 0.75, 0.5, 0.1747], ["Sb", 0.125, 0.125, 0.131], ["Sb", 0.375, 0.375, 0.131], ["Sb", 0.125, 0.625, 0.131], ["Sb", 0.375, 0.875, 0.131], ["Sb", 0.625, 0.125, 0.131], ["Sb", 0.875, 0.375, 0.131], ["Sb", 0.625, 0.625, 0.131], ["Sb", 0.875, 0.875, 0.131], ["Ga", 0.9961, 0.001, 0.0893], ["Ga", 0.2433, 0.2588, 0.0863], ["Ga", 0.0014, 0.5019, 0.0843], ["Ga", 0.2474, 0.7525, 0.0854], ["Ga", 0.4993, 0.0018, 0.0864], ["Ga", 0.7481, 0.2494, 0.0863], ["Ga", 0.4963, 0.5046, 0.0879], ["Ga", 0.753, 0.7493, 0.0854], ["Sb", 0.1225, 0.3779, 0.0378], ["Sb", 0.3822, 0.1444, 0.0443], ["Sb", 0.119, 0.8878, 0.0437], ["Sb", 0.3771, 0.6279, 0.0419], ["Sb", 0.6196, 0.379, 0.0447], ["Sb", 0.8728, 0.1173, 0.0434], ["Sb", 0.6202, 0.8714, 0.0426], ["Sb", 0.8869, 0.6364, 0.0384], ["Ga", 0.0094, 0.2215, 0.9981], ["Ga", 0.2327, 0.0431, 0.0072], ["Ga", 0.9755, 0.805, 0.9924], ["Ga", 0.272, 0.4944, 0.9953], ["Ga", 0.4709, 0.2932, 0.9971], ["Ga", 0.7625, 0.9752, 0.9997], ["Ga", 0.5274, 0.7218, 0.9971], ["Ga", 0.7335, 0.5188, 0.0048], ["O", 0.3412, 0.7736, 0.4759], ["Mg", 0.141, 0.9034, 0.7507], ["Mg", 0.243, 0.5561, 0.8361], ["Mg", 0.7855, 0.3541, 0.6622], ["Mg", 0.9907, 0.1778, 0.7066], ["Mg", 0.7535, 0.9452, 0.8446], ["Mg", 0.8844, 0.0925, 0.6371], ["O", 0.6815, 0.7036, 0.9069], ["Mg", 0.8992, 0.2911, 0.576], ["Mg", 0.0109, 0.9683, 0.8097], ["Mg", 0.224, 0.684, 0.7722], ["O", 0.4077, 0.2143, 0.6942], ["Mg", 0.474, 0.4452, 0.6116], ["Mg", 0.3498, 0.7827, 0.8506], ["Mg", 0.8233, 0.3012, 0.8651], ["Mg", 0.69, 0.0687, 0.7884], ["Mg", 0.0132, 0.6924, 0.4755], ["Mg", 0.1101, 0.9185, 0.507], ["Mg", 0.1735, 0.7138, 0.9342], ["O", 0.8397, 0.8581, 0.9768], ["O", 0.3286, 0.2708, 0.9032], ["Mg", 0.7854, 0.4968, 0.5755], ["O", 0.9279, 0.3084, 0.6857], ["Mg", 0.4976, 0.7873, 0.4706], ["O", 0.1133, 0.4549, 0.8438], ["Mg", 0.2572, 0.2779, 0.6844], ["Mg", 0.3314, 0.5602, 0.6824], ["Mg", 0.5025, 0.7042, 0.7137], ["O", 0.5234, 0.2819, 0.613], ["O", 0.6081, 0.252, 0.5387], ["Mg", 0.4132, 0.8855, 0.7666], ["O", 0.4234, 0.1007, 0.5477], ["Mg", 0.843, 0.4408, 0.4992], ["O", 0.993, 0.9598, 0.5434], ["Mg", 0.3461, 0.5148, 0.5313], ["O", 0.7513, 0.3189, 0.4794], ["Mg", 0.565, 0.7093, 0.8115], ["Mg", 0.6768, 0.5658, 0.9322], ["O", 0.2492, 0.2674, 0.7922], ["O", 0.9184, 0.728, 0.676], ["Mg", 0.4548, 0.2024, 0.7498], ["O", 0.0461, 0.9181, 0.8609], ["O", 0.6172, 0.1425, 0.4575], ["O", 0.1752, 0.1094, 0.9016], ["O", 0.9835, 0.8764, 0.7659], ["Mg", 0.3668, 0.4447, 0.7499], ["Mg", 0.7724, 0.7269, 0.8591], ["Mg", 0.9551, 0.8903, 0.907], ["O", 0.9641, 0.2132, 0.854], ["O", 0.2363, 0.9044, 0.5406], ["O", 0.9129, 0.0419, 0.6904], ["Mg", 0.6563, 0.6489, 0.508], ["Mg", 0.1914, 0.2446, 0.9328], ["Mg", 0.3708, 0.8934, 0.9344], ["O", 0.7187, 0.2275, 0.9007], ["Mg", 0.0381, 0.5221, 0.5333], ["Mg", 0.5787, 0.0992, 0.9341], ["Mg", 0.4078, 0.0528, 0.6941], ["O", 0.4822, 0.7837, 0.9517], ["O", 0.2782, 0.8156, 0.7459], ["O", 0.1542, 0.7755, 0.6077], ["Mg", 0.4871, 0.0054, 0.8518], ["Mg", 0.5323, 0.2872, 0.6677], ["O", 0.46, 0.0145, 0.909], ["Mg", 0.1292, 0.171, 0.6056], ["Mg", 0.4096, 0.3994, 0.9188], ["O", 0.8493, 0.0287, 0.8091], ["O", 0.6081, 0.1578, 0.7547], ["Mg", 0.0449, 0.9112, 0.5953], ["Mg", 0.8185, 0.0157, 0.5623], ["O", 0.916, 0.4318, 0.549], ["Mg", 0.7678, 0.57, 0.7903], ["O", 0.5324, 0.9429, 0.4799], ["Mg", 0.145, 0.1639, 0.7628], ["Mg", 0.9047, 0.8233, 0.5225], ["Mg", 0.9249, 0.3964, 0.9382], ["O", 0.7991, 0.6954, 0.7565], ["Mg", 0.6676, 0.2412, 0.5949], ["Mg", 0.3118, 0.0483, 0.8029], ["O", 0.1871, 0.3016, 0.6321], ["Mg", 0.6728, 0.883, 0.5155], ["O", 0.5206, 0.3661, 0.7512], ["Mg", 0.7412, 0.1849, 0.513], ["Mg", 0.1725, 0.0144, 0.6728], ["O", 0.4119, 0.8281, 0.5933], ["O", 0.3016, 0.5403, 0.6263], ["O", 0.5613, 0.471, 0.9117], ["O", 0.1551, 0.1524, 0.7036], ["Mg", 0.6542, 0.3441, 0.9332], ["O", 0.3669, 0.3786, 0.5643], ["O", 0.5173, 0.3431, 0.8397], ["Mg", 0.0382, 0.0857, 0.8771], ["O", 0.3926, 0.0446, 0.7516], ["O", 0.9968, 0.8561, 0.4723], ["O", 0.2636, 0.9702, 0.9637], ["O", 0.8814, 0.6398, 0.8284], ["Mg", 0.6207, 0.2156, 0.8499], ["Mg", 0.5601, 0.7556, 0.5816], ["Mg", 0.6165, 0.3997, 0.7989], ["O", 0.3901, 0.1298, 0.842], ["O", 0.2514, 0.5207, 0.7804], ["O", 0.6332, 0.8394, 0.621], ["O", 0.7447, 0.4318, 0.7562], ["Mg", 0.142, 0.5169, 0.7299], ["O", 0.7699, 0.4543, 0.9563], ["Mg", 0.1727, 0.7302, 0.5551], ["Mg", 0.3732, 0.8042, 0.5346], ["Mg", 0.4586, 0.245, 0.5654], ["O", 0.4056, 0.7304, 0.6682], ["O", 0.0712, 0.6599, 0.7546], ["O", 0.5984, 0.6584, 0.4533], ["O", 0.2719, 0.8063, 0.9002], ["O", 0.4808, 0.4824, 0.4916], ["O", 0.1583, 0.021, 0.7888], ["O", 0.905, 0.4266, 0.8833], ["O", 0.5574, 0.4495, 0.6616], ["Mg", 0.5033, 0.5082, 0.8577], ["O", 0.7735, 0.3571, 0.6054], ["O", 0.6328, 0.0543, 0.8409], ["Mg", 0.3784, 0.669, 0.6072], ["O", 0.5513, 0.0049, 0.6719], ["O", 0.1552, 0.1748, 0.5508], ["O", 0.3356, 0.4854, 0.8753], ["Mg", 0.5744, 0.4985, 0.7149], ["O", 0.8801, 0.1718, 0.5389], ["O", 0.7694, 0.7627, 0.486], ["Mg", 0.2696, 0.7995, 0.6896], ["Mg", 0.654, 0.077, 0.7087], ["O", 0.2847, 0.2068, 0.491], ["O", 0.6908, 0.8107, 0.8206], ["Mg", 0.5475, 0.0849, 0.5142], ["Mg", 0.1476, 0.3952, 0.7924], ["O", 0.6236, 0.5542, 0.816], ["Mg", 0.0428, 0.3407, 0.8722], ["Mg", 0.8342, 0.1308, 0.9333], ["O", 0.105, 0.0626, 0.4729], ["Mg", 0.6113, 0.3902, 0.5092], ["Mg", 0.2782, 0.0786, 0.5317], ["O", 0.9684, 0.5276, 0.479], ["Mg", 0.0221, 0.1161, 0.5273], ["O", 0.095, 0.3697, 0.9241], ["O", 0.815, 0.8641, 0.8865], ["O", 0.5529, 0.7658, 0.5255], ["O", 0.4342, 0.5687, 0.7259], ["Mg", 0.7919, 0.6493, 0.7045], ["O", 0.7448, 0.0989, 0.6079], ["O", 0.9632, 0.0402, 0.9239], ["O", 0.5472, 0.2433, 0.9557], ["O", 0.9766, 0.1488, 0.7609], ["O", 0.3722, 0.392, 0.9755], ["Mg", 0.5228, 0.7067, 0.9062], ["Mg", 0.2324, 0.3058, 0.5305], ["Mg", 0.9485, 0.8913, 0.6734], ["Mg", 0.3333, 0.1146, 0.894], ["O", 0.0532, 0.8219, 0.9473], ["Mg", 0.6714, 0.2941, 0.7387], ["O", 0.5372, 0.785, 0.7604], ["O", 0.1481, 0.0161, 0.6176], ["O", 0.9025, 0.9231, 0.621], ["Mg", 0.9863, 0.5557, 0.859], ["O", 0.3144, 0.6604, 0.5517], ["O", 0.1877, 0.6481, 0.6883], ["Mg", 0.9425, 0.7222, 0.7804], ["O", 0.7459, 0.2652, 0.8172], ["O", 0.7805, 0.6257, 0.6108], ["Mg", 0.1549, 0.6239, 0.6345], ["Mg", 0.3589, 0.2875, 0.8431], ["O", 0.0387, 0.4146, 0.7527], ["O", 0.7297, 0.9709, 0.7437], ["O", 0.712, 0.5101, 0.5242], ["Mg", 0.6354, 0.5884, 0.642], ["Mg", 0.8992, 0.4181, 0.7272], ["O", 0.7838, 0.8503, 0.5562], ["O", 0.1368, 0.6346, 0.4478], ["O", 0.032, 0.7014, 0.5305], ["O", 0.9106, 0.2518, 0.9601], ["Mg", 0.1381, 0.7838, 0.8643], ["Mg", 0.7891, 0.7951, 0.6083], ["Mg", 0.1195, 0.0122, 0.9423], ["Mg", 0.0335, 0.3516, 0.6453], ["O", 0.0442, 0.5106, 0.628], ["Mg", 0.8878, 0.0033, 0.7476], ["O", 0.3212, 0.9444, 0.6636], ["O", 0.4717, 0.6816, 0.856], ["O", 0.2241, 0.5732, 0.9549], ["Mg", 0.4718, 0.8659, 0.6469], ["O", 0.3955, 0.9092, 0.8217], ["Mg", 0.6454, 0.9941, 0.6278], ["O", 0.6819, 0.243, 0.686], ["O", 0.5271, 0.6028, 0.5993], ["O", 0.9782, 0.2127, 0.6159], ["O", 0.6962, 0.0363, 0.5257], ["O", 0.1064, 0.8791, 0.6945], ["Mg", 0.9091, 0.5864, 0.6437], ["Mg", 0.1831, 0.4984, 0.9066], ["O", 0.1805, 0.4542, 0.5411], ["Mg", 0.0559, 0.725, 0.7054], ["O", 0.0966, 0.64, 0.8901], ["O", 0.7108, 0.02, 0.9513], ["Mg", 0.6973, 0.8228, 0.7632], ["Mg", 0.7334, 0.844, 0.9327], ["Mg", 0.8902, 0.1849, 0.8052], ["O", 0.2622, 0.4247, 0.7066], ["O", 0.2271, 0.7138, 0.8258], ["O", 0.6328, 0.619, 0.9835], ["Mg", 0.2299, 0.423, 0.5981], ["O", 0.1342, 0.1448, 0.9805], ["O", 0.8328, 0.5047, 0.6834], ["O", 0.6381, 0.6437, 0.6943], ["Mg", 0.269, 0.906, 0.6062]]}, "definitions": "The barrier for holes is the channel's valence edge less the insulator's, and that for electrons is the insulator's conduction edge less the channel's. By our own rule, the glass's valence edge passes over one filled level for every 20 anions, which in oxides usually puts it 0.2 to 0.7 eV under the highest, and with nitrogen can put it further. Its conduction edge passes over up to as many empty levels that are spread over fewer than ten atoms.", "run_times": ["r²SCAN and HSE06 on the channel's crystal in our DFT code (8 atoms): 64 s on 16 vCPUs (AMD EPYC).", "melt, quench and vibrations of the glass with PET-MAD, 6 runs (132 atoms): 2,167 to 2,276 s each on 4 vCPUs (AMD EPYC).", "r²SCAN relaxation of the glass in our DFT code, 6 runs (132 atoms): 111 to 925 s each on 16 vCPUs (AMD EPYC, Intel Xeon).", "levels of the glass in our DFT code, once with HSE06 and twice with dielectric-dependent PBE0, 6 runs (132 atoms): 323 to 548 s each on 16 vCPUs (AMD EPYC).", "melt and quench of the insulator on the channel with PET-MAD, 10 runs (298 atoms): 864 to 1,946 s each on 16 vCPUs (AMD EPYC, Intel Xeon).", "r²SCAN relaxation of the stack in our DFT code, 10 runs (298 atoms): 398 to 759 s each on 16 vCPUs (AMD EPYC, Intel Xeon)."]}